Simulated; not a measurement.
{"formula": "HgSe", "space_group": "P3_221", "property": "point defect", "of": {"defect": "Se on Hg's site"}, "method": {"name": "DD-RSH-CAM supercell at one k-point, with the atoms held where r²SCAN+rVV10 left them after a search in PBEsol, and corrected for its size", "program": "VASP 6.6.1, with our DFT code for the band gap and the permittivities, and pydefect 0.10.1 for the correction", "known_error": "This sort of defect wasn't checked systematically, but donors' levels deeper than 0.1 eV were 0.4 eV from measured ones on average, and anion vacancies' 0.2 eV."}, "notes": ["Charges from +4 to 0 were calculated, in a supercell of 54 atoms whose images lie 12.3 Å apart. There, at one mean-value k-point, away from Γ, VASP relaxed 18 defect structures with PBEsol, and then, with r²SCAN+rVV10, the best at each charge that the defect held. A relaxation stops, often at its first step in the second functional, once it is predicted to gain under 4 meV more in the first or 8 meV in the second, and that gain is counted. One that runs out of steps may have up to 50 meV left. The size correction (after Kumagai and Oba) uses a static permittivity of 20 to 29 by axis.", "Only the nearest neighbours are listed, so longer bonds may be left out.", "The remaining notes are on the crystal's structure and ground state.", "Without spin–orbit coupling, a narrow gap in r²SCAN+rVV10 of a compound of Sb, Te, Hg or Tl can be too wide as well as too narrow."], "caution": "Some of these results are doubtful; see the notes after them.", "structure": {"cell": {"a": 4.299, "c": 9.793}, "sites": [["Hg", "3a", 0.3041, 0, "2/3"], ["Se", "3b", 0.4857, 0, "1/6"]], "relaxed_in": "r²SCAN+rVV10", "starting_structure": "a calculated one from the Materials Project"}, "values": {"host_band_gap_eV": 1.48, "stable_charges": [2, 1, 0], "further_charges_may_be_stable": true, "transition_levels": [{"charges": "+2/+1", "above_valence_band_eV": 0.3, "below_conduction_band_eV": 1.18}, {"charges": "+1/0", "above_valence_band_eV": 0.4, "below_conduction_band_eV": 1.08}]}, "ground_state": {"method": "r²SCAN+rVV10", "program": "our DFT code", "energy_above_hull_meV_per_atom": 0, "magnetic_order": "none"}, "notes_on_the_results": {"notes": ["VASP then ran DD-RSH-CAM on three of the defect's structures and on the perfect cell, with the atoms held. Those are the states that were stable in r²SCAN or might become so, and the hybrid hasn't tested any other charge. The valence-band top is the perfect cell's highest level, moved by r²SCAN's step from its k-point to the true top, and the gap of 1.5 eV is DD-RSH-CAM's by our DFT code. These values leave out spin–orbit coupling, which narrows the ground state's gap by 0.02 eV. DD-RSH-CAM's share of exact exchange falls from 100% at short range to 10% at long range, which is the inverse of the crystal's electronic permittivity, and is half way between at 0.4 Å.", "As the Fermi level rises through the gap, the defect's charge goes from +2 to +1, then 0. (+2/+1) lies 0.30 eV above the valence-band top and 1.18 eV below the conduction-band bottom. (+1/0) lies 0.40 eV above the valence-band top and 1.08 eV below the conduction-band bottom. No negative state was found to be stable in the gap.", "Counting from the valence-band top, the study from r²SCAN+rVV10's energies, in HSE06's gap of 1.4 eV, has (+2/0) at 0.23 eV. That puts (+2/0) 1.19 eV below HSE06's conduction-band bottom. Not all of that study's levels are settled.", "At a charge of +2, it has 4 Se at 2.44 to 2.70 Å, where Hg had 2 Se at 2.52 Å. At a charge of +1, with one unpaired electron and 67% of the atoms' spin on two Se, it has 3 Se at 2.41 to 2.65 Å, where Hg had 2 Se at 2.52 Å. At a charge of 0, it has 3 Se at 2.43 to 2.73 Å, where Hg had 2 Se at 2.52 Å, and lies 0.4 Å off the site.", "No run was made at a negative charge, since the search stops where PBEsol shows no level of the defect's own for more electrons, so such a state isn't ruled out. That near the valence-band top, and at so high a charge, (+2/+1) may not lie in the gap at all, given the error of the correction for the cell's size. Not every starting structure settled in the search for a distortion that traps an electron at a charge of +2, so a lower state at a charge of +1 may have been missed.", "The charge +1 is stable by only 0.05 eV, which is within this method's error, so it may not be stable at all."]}, "run_times": {"this_property": ["Our DFT code, r²SCAN DFPT permittivity and Born charges with their ground state (6 atoms, 196 k-points, further k-points of its own for the field's response): 83 s on 4 vCPUs (Intel Xeon 6975P-C).", "Our DFT code, RPA@r²SCAN dielectric matrix at one q-point with its ground state (6 atoms, 4 k-points, 654 empty bands, 150 eV screening cutoff): 9 s on 16 vCPUs (AMD EPYC).", "Our DFT code, DD-RSH-CAM single point (6 atoms, 144 k-points): 43 s on 16 vCPUs (AMD EPYC).", "Our DFT code, DD-RSH-CAM's screened stand-in single point with band energies (6 atoms, 144 k-points, bands at 2 k-points): 75 s on 16 vCPUs (AMD EPYC).", "Our DFT code, r²SCAN single point, 2 runs (6 atoms): 6 s (81 k-points) and 8 s (243 k-points) on 4 vCPUs.", "Our DFT code, r²SCAN single point with band energies, 5 runs (6 atoms): from 3 s (81 k-points, bands at 19 k-points) to 16 s (81 k-points, bands at 69 k-points) on 4 vCPUs, summing to 39 s.", "Our DFT code, HSE06 single point with band energies (6 atoms, 144 k-points, bands at 2 k-points): 47 s on 16 vCPUs (AMD EPYC).", "Our DFT code, r²SCAN DFPT Γ-point phonons, permittivity and Born charges with their ground state (6 atoms, 196 k-points, further k-points of its own for the field's response): 79 s on 4 vCPUs (AMD EPYC 9R45).", "pydefect, finite-size charge corrections, 17 runs: 2 to 3 s each on 4 vCPUs, summing to 36 s.", "Its runs, timed or not, include those on the perfect crystal, and the semilocal search for the defect's structures."]}}